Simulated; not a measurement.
{"formula": "In6WO12", "space_group": "R-3", "property": "point defect", "of": {"defect": "Cl on O's site", "site": ["O", "18f", 0.0167, 0.1766, 0.8813]}, "method": {"name": "r²SCAN supercell at one k-point, searched from several starting structures in PBEsol, relaxed in VASP, given its energies by single points in our DFT code, corrected for its size, and set against HSE06's band edges, with VASP's changes of energy in a larger supercell of 152 atoms", "program": "VASP 6.6.1 for the supercells' structures, with our DFT code for their energies, our DFT code for the band edges and the permittivity, and pydefect 0.10.1 for the correction", "known_error": "Twenty donors' levels were 0.15 eV from measured ones on average, but the seven deeper than 0.1 eV were 0.4 off and the worst 1.4; formation energies were 0.5 eV off for Schottky and Frenkel pairs, nearly all in halides, and a like calculation of neutral oxygen vacancies was 0.8 eV off; those tests had no larger supercell. All those tests but the oxygen vacancies' had VASP's energies for the supercells, and not our DFT code's. The cells weren't relaxed again in our DFT code, which would usually change the energies only slightly."}, "notes": ["Only the nearest neighbours are listed, so longer bonds may be left out. An element's sites are numbered in the order in which the structure lists them. In such a compound of W, HSE06's gap may be too wide as well as too narrow, and the levels' depths err with it. The edges' error also passes into the formation energies of charged states, and of those with a shallow or localised carrier.", "The remaining notes are on the crystal's structure and ground state.", "The gap in r²SCAN is typically 20 to 30% too narrow, by our tests."], "caution": "Some of these results are doubtful; see the notes after them.", "values": {"host_band_gap_eV": 3.7, "stable_charges": [1, 0], "further_charges_may_be_stable": true, "transition_levels": [{"charges": "+1/0", "above_valence_band_eV": 3.64, "below_conduction_band_eV": 0.06, "kind": "electron localised at the defect"}], "formation_energy_with_fermi_level_at_valence_band_top_eV": {"+1": -1.43, "0": 2.21}, "formation_energy_with_fermi_level_in_mid_gap_eV": 0.42, "growth_for_these_energies": {"favours_the_defect": "most", "chemical_potentials_from_elements_at_0_K_eV": {"Cl": -1.54, "O": -2.36}, "in_equilibrium_with": ["the phases into which the crystal would decompose, in its place", "solid In₂O₃ from the Materials Project", "solid In₂WO₆ (structure by analogy)", "solid W₉O₂₆ (structure by analogy)", "solid InOCl from the Materials Project"]}, "unpaired_electrons": {"+1": 0, "0": 1}}, "structure": {"cell": {"a": 9.517, "c": 8.951}, "sites": [["In", "18f", 0.0331, 0.2492, 0.6442], ["W", "3a", 0, 0, 0], ["O", "18f", 0.0167, 0.1766, 0.8813], ["O", "18f", 0.0193, 0.2186, 0.3945]], "relaxed_in": "r²SCAN", "starting_structure": "a measured one from the Crystallography Open Database"}, "ground_state": {"method": "r²SCAN", "program": "our DFT code", "energy_above_hull_meV_per_atom": 7, "magnetic_order": "none"}, "notes_on_the_results": {"notes": ["Charges from +1 to −1 were calculated, in a supercell of 76 atoms whose images lie 9.5 Å apart. There, at one mean-value k-point, away from Γ, VASP relaxed 26 defect structures with PBEsol, and then, with r²SCAN, the best at each charge that the defect held. A relaxation stops, often at its first step in the second functional, once it is predicted to gain under 4 meV more in the first or 8 meV in the second, and that gain is counted. One that runs out of steps may have up to 50 meV left. The size correction (after Kumagai and Oba) uses a static permittivity of 18 to 45 by axis. Each of two sites of O had its own search through the charges. The numbers here are for the site O1, on which the defect costs least in r²SCAN, to within 0.05 eV, at a charge of 0.", "Aligned by the mean electrostatic potential, HSE06's valence-band top lies 0.75 eV below r²SCAN's, and its conduction-band bottom 0.24 eV above r²SCAN's, whose gap is 2.71 eV with the supercell's settings. These values leave out spin–orbit coupling, which hardly changes the ground state's gap. Unless it is said below, a deep level stays put while those edges move, so its depth changes by that edge's shift.", "The formation energies and levels are from single points in our DFT code with r²SCAN, at the same k-point, on the structures that VASP relaxed: the perfect cell's and the defect's at a charge of +1, and also as the trapped electron distorts it. The elements' energies are our DFT code's too, as the chemical potentials are. The structures, the spins, the orbitals that decide which states count and the changes in the larger supercell are VASP's. So are r²SCAN's own gap and band edges above. Any other structure's energy is VASP's, plus the two codes' difference at the nearest of those charges.", "With r²SCAN, VASP also relaxed the states that are stable or nearly so in a larger supercell, of 152 atoms whose images lie 12.5 Å apart, and corrected them likewise. That changed their energies by −0.01 eV at +1 and −0.03 eV at 0 with the electron trapped. The results include those changes, while the structures and any other state's energy are the first cell's. Counting from the valence-band top, the first cell alone gave (+1/0) at 3.67 eV.", "At the level (+1/0) the electron is localised on a single W (one with 1 Cl and 5 O neighbours). Its energy is taken from the orbital that it fills, in the distorted cell with that orbital empty, since r²SCAN would spread it out, and moves with the conduction-band bottom from r²SCAN to HSE06. It isn't known whether the defect can turn negative, since no starting structure put a second electron into the first one's distortion.", "At a charge of +1, it has 3 In at 2.45 to 2.71 Å, 1 W at 2.46 Å and 8 O at 2.75 to 2.98 Å, where O had 1 W at 1.93 Å, 3 In at 2.21 to 2.82 Å and 8 O at 2.66 to 3.07 Å, and lies 0.3 Å off the site. At a charge of 0 the defect has the localised electron. 68% of its orbital is on one W, with 7% on one O nearby. The W's 5 bonds to O, of 1.79 to 1.94 Å, change by between −0.01 and +0.10 Å, and its bond to Cl, of 2.46 Å, shortens by 0.05 Å.", "These energies put the crystal 7 meV per atom above its competing phases of other formulas, which is within the functional's error, so it is taken as level with them, which narrows the chemical potentials' range or fixes them.", "At a charge of −1 the extra electrons spread widely from each of the search's usual starting structures that settled in PBEsol, whose conduction band lies too low. So four distorted starting structures were relaxed again at a k-point where that band lies 0.07 eV higher. None gave a settled structure with those electrons localised in the gap. A DX centre isn't ruled out.", "The levels on the other site are only for information, and are from r²SCAN's energies in the first supercell, counted from HSE06's valence-band top. On O2 it costs 0.50 eV more in mid-gap, and has (+1/0) at 3.66 eV.", "These further numbers aren't settled. The distortion that traps the electron costs 0.91 eV, so that its light would peak at 2.73 eV.", "Cl₂ and O₂ are taken as no richer than at 1000 K and 1 bar, and all else is at 0 K. With the Fermi level less than 1.43 eV above the valence-band top its energy is below zero, so it would form until it had pushed the Fermi level back. The supercell's shape and volume were held, and the strain around this Cl reaches its images, so the formation energies may be too high or too low."]}, "run_times": {"this_property": ["Our DFT code, r²SCAN single point, 4 runs: from 5 s (19 atoms, 54 k-points) to 57 s (76 atoms, 1 k-point) on 4 vCPUs (Intel Xeon), summing to 2.8 min.", "Our DFT code, HSE06 single point with band energies (19 atoms, 54 k-points, bands at 2 k-points): 58 s on 16 vCPUs (AMD EPYC).", "Our DFT code, r²SCAN single point with band energies, 2 runs (19 atoms, 100 k-points): 14 s (bands at 4 k-points) and 46 s (bands at 14 k-points) on 4 vCPUs (Intel Xeon).", "Our DFT code, r²SCAN DFPT Γ-point phonons, permittivity and Born charges with their ground state (19 atoms, 81 k-points, further k-points of its own for the field's response): 52 s on 16 vCPUs (AMD EPYC).", "pydefect, finite-size charge corrections, 42 runs: 2 to 4 s each on 4 vCPUs, summing to 1.8 min.", "Its runs, timed or not, include those on the perfect crystal, and any on an element, but not those behind its hull of competing phases."]}}